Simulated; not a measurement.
{"material": "amorphous In₁₄Ge₁₁Te₇₅", "family": "selector and phase-change alloys", "design": {"base": "Te", "second": "In", "second_percent": 14, "third": "Ge", "third_percent": 11, "fourth": null, "fourth_percent": 0}, "nominal_atomic_percent": {"Ge": 11.0, "In": 14.0, "Te": 75.0}, "method": "A learned potential (a NEP) cooled 6 melts of about 100 atoms (starting temperature 1200 K) at 0.7 K/ps, under 0.3 GPa, and another, PET-MAD, annealed them. r²SCAN+rVV10 then relaxed each glass's atoms and volume at 0 K. The melts were cooled under a load, which was chosen to bring six trial glasses near their measured densities. So fast a quench leaves more disorder than a real glass has, and the composition may really crystallise or unmix. VASP then calculated the cells in r²SCAN+rVV10 at one k-point, without spin. A cell counts as relaxed if no force is over 0.15 eV/Å. A learned potential proposes how the ions follow a strain or a field, and directions in which it slides are pinned. That can leave one cell's modulus a fifth too high. The moduli are Voigt's averages, an upper bound. Neighbours are counted within 0.4 Å of the sum of their covalent radii but not across four-membered rings, and their means are over the atoms. The mean bond length averages each kind of bond's median. The formation energy is from the elements' crystals and molecules, whose runs had their own cutoff and k-meshes, with no correction. The electrons' responses are plain r²SCAN's. The spectrum is of independent electrons on a finer mesh, with the empty bands raised by HSE06's shift. Tauc's line is fitted where α is 100,000 to 400,000 per cm. The index is at 1550 nm, from that spectrum alone. The index leaves out the defects' absorption, below the Tauc gap or under 0.25 eV in r²SCAN. A nearly gapless cell's index can be a fifth from the others'.", "check_against_measurements": {"summary": "Against measurements on chalcogenide films and glasses, this method's mean error, and its root-mean-square error in a change, were: density 3% low and 4% (32 cases, and 1 with no value); Young's modulus 14% low and 20% (32 cases); index 7% high and 11% (18 cases); dielectric constant κ 4% high and 24% (8 cases, and 2 with no value); Tauc gap 22% low and 29% (27 cases). Over amorphous materials of all sorts, they were 1% high and 2% for 50 bond lengths, and 1% high and 13% for 53 coordination numbers. Between like materials the Tauc gap did no better than predicting no change. There were too few cases to judge dielectric constant κ. No formation energy or thermal conductivity was compared.", "properties": {"density": {"bar": "met", "least_change_taken_as_resolved": "10%"}, "Young's modulus": {"bar": "missed, with an error in a change of 20%, against a bar of 13% and 44% for predicting no change", "least_change_taken_as_resolved": "22%"}, "refractive index": {"bar": "missed, with an error in a change of 11%, against a bar of 3.5% and 22% for predicting no change", "least_change_taken_as_resolved": "13%"}, "mean bond length": {"bar": "missed, with an error in a change of 2.7% among films, against a bar of 2% and 22% for predicting no change", "least_change_taken_as_resolved": "4%"}, "mean coordination number": {"bar": "missed, with an error in a change of 13% (15% among films), against a bar of 10% and 69% for predicting no change", "least_change_taken_as_resolved": "17%"}}, "failed": {"Tauc gap, between like materials": "an error in a change of 29%, against a bar of 9% and 24% for predicting no change"}}, "remarks": ["Tauc's line is fitted to the cells' mean r²SCAN spectrum of independent electrons, raised by that much, where α is 100,000 to 400,000 cm⁻¹."], "density_g_per_cm3": {"mean": 5.64, "standard_error": 0.01, "cells": 6}, "youngs_modulus_gpa": {"mean": 22.223, "standard_error": 0.525, "cells": 6}, "refractive_index": {"mean": 4.513, "standard_error": 0.05, "cells": 4}, "tauc_gap_ev": {"mean": 0.643, "standard_error": 0.024, "cells": 4}, "mean_coordination": {"mean": 2.85, "standard_error": 0.028, "cells": 6}, "mean_bond_length_angstrom": {"mean": 2.802, "standard_error": 0.005, "cells": 6}, "formation_energy_ev_per_atom": {"mean": -0.058, "standard_error": 0.002, "cells": 6}, "reuss_lower_bound_on_youngs_modulus_gpa": 20.4, "neighbours": {"Ge": {"Ge": {"number": 0.121, "median_distance_angstrom": 2.503}, "Te": {"number": 3.636, "median_distance_angstrom": 2.638}}, "In": {"Te": {"number": 4.226, "median_distance_angstrom": 2.871}}, "Te": {"Ge": {"number": 0.533, "median_distance_angstrom": 2.638}, "In": {"number": 0.789, "median_distance_angstrom": 2.871}, "Te": {"number": 1.133, "median_distance_angstrom": 2.863}}}, "spectrum": {"note": "Near and below the gap it includes the defect states that so fast a quench leaves.", "photon_energy_ev": [0.1, 0.6, 1.1, 1.6, 2.1, 2.6, 3.1, 3.6], "epsilon_2": [0.0, 2.046, 7.546, 13.321, 16.66, 16.099, 13.627, 11.311]}, "notes_on_the_results": {"remarks": ["Cell 1 gave no response to a field. The electrons didn't reach self-consistency.", "Cell 3 gave no response to a field. Its gap in r²SCAN is under 0.25 eV, which is too narrow for a finite field.", "Cell 4 gave no response to a field. The electrons didn't reach self-consistency.", "HSE06's highest filled and lowest empty levels at Γ, which may be a defect's, lie 0.74, 0.73, 0.39, 0.65 eV apart in the cells. It puts the six levels on each side of the gap 0.30 eV further apart, on average, than r²SCAN does.", "The cells' own indices are 4.521, 4.556, 4.374, 4.603, and those cells' mean density is 5.649 g/cm³.", "These cells' mean spectrum absorbs at the index's wavelength (α is about 40,000 cm⁻¹), so that figure is the real part."]}, "run_times": ["melt and quench on a learned NEP in LAMMPS, and an anneal on PET-MAD-S 1.6, 6 runs (100 atoms): 756 to 1,438 s each on 4 vCPUs (AMD EPYC, Intel Xeon).", "r²SCAN+rVV10 relaxation in VASP, 6 runs (100 atoms): 972 to 4,157 s each on 16 vCPUs (AMD EPYC).", "r²SCAN response to a field in VASP, with no result, 3 runs: 126 to 5,978 s each on 16 vCPUs (AMD EPYC, Intel Xeon).", "r²SCAN+rVV10 elastic constants in VASP, 6 runs (100 atoms): 1,029 to 2,139 s each on 16 vCPUs (AMD EPYC, Intel Xeon).", "HSE06 levels in VASP, 4 runs (100 atoms): 186 to 273 s each on 16 vCPUs (AMD EPYC, Intel Xeon).", "r²SCAN optical spectrum in VASP, 4 runs (100 atoms): 385 to 594 s each on 16 vCPUs (AMD EPYC, Intel Xeon).", "r²SCAN response to a field in VASP (100 atoms): 1,741 s on 16 vCPUs (Intel Xeon).", "r²SCAN+rVV10 force constants in VASP (100 atoms): 558 s on 16 vCPUs (AMD EPYC)."]}